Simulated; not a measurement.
{"formula": "CeIr2B2", "space_group": "Fddd", "property": "pair of antisites", "of": {"defect": "B and Ir on each other's sites", "charge": 0}, "method": {"name": "r²SCAN supercell, relaxed in a fixed cell", "program": "dft", "known_error": "It wasn't checked against measurement; in our tests larger cells changed it by up to 0.52 eV, and may change it by more where the two atoms aren't neighbours or leave their sites."}, "notes": ["Two nearby atoms of unlike elements, from among B, Ce and Ir, were exchanged in a ferromagnetic supercell of 60 atoms that repeats every 9.4 Å, and all atoms were relaxed in the fixed cell.", "The values leave out spin–orbit coupling.", "The remaining notes are on the crystal's structure and ground state.", "r²SCAN leaves the 4f electron of trivalent Ce at the Fermi level, which can make an insulator a metal. A partly filled 4f shell has several states in r²SCAN, and a calculation can end in one that is up to 0.1 eV per atom above the lowest.", "r²SCAN can give a metal moments that are too large, or that the real one lacks, and can choose the wrong order."], "caution": "Some of these results are doubtful; see the notes after them.", "values": {"energy_to_exchange_two_nearby_atoms_eV": 2.22}, "structure": {"origin_choice": 2, "cell": {"a": 6.041, "b": 9.397, "c": 10.608}, "sites": [["Ce", "8a", 0.125, 0.125, 0.125], ["Ir", "16g", 0.125, 0.125, 0.4947], ["B", "16f", 0.125, 0.4466, 0.125]], "relaxed_in": "r²SCAN", "starting_structure": "a measured one from the Crystallography Open Database"}, "ground_state": {"method": "r²SCAN", "program": "dft", "energy_above_hull_meV_per_atom": 0, "magnetic_order": "ferromagnetic", "kind_of_order_is_decided_in_this_method": false}, "notes_on_the_results": {"notes": ["Those differ slightly, which adds to the error of any difference between the runs, and can by itself fail a check.", "The cheapest pair that stays exchanged is B–Ir (2.08 Å), whose exchange takes 2.22 eV.", "The mean distance to the atoms that were nearest to each site goes from 2.13 to 2.56 Å with Ir on B's site (3 Ir and 1 B, which end at 2.05 to 2.74 Å) and from 2.13 to 2.02 Å with B on Ir's site (1 Ir and 3 B, which end at 1.74 to 2.44 Å). Those atoms are each site's nearest before the swap, and needn't be so afterwards. The distances that shorten by 0.4 Å or more, to under 3.6 Å, are 1 Ce–Ir from 3.45 to 2.89 Å, 1 B–Ir from 3.31 to 2.18 Å, 2 B–Ir from 2.78 to 2.26 Å and 1 B–B from 2.17 to 1.74 Å. In all, 1 B and 1 Ir move by 0.8 to 1.0 Å.", "It changes the crystal's net moment by −0.79 μB.", "The final run's finer k-points raised the swap's energy by 0.09 eV, which is included. One Ce lies 6.6 Å away, about as far as the supercell reaches, yet its bond to one B, which is 5.9 Å from the defect, goes from 3.13 to 3.23 Å. So the distortion may be that of the defect and its copies together, and a lone one's may differ. A learned potential (PET-OMat) gave DFT its first guess, and found no other low minimum by pushing the atoms around this pair, leaving aside any in which it goes back. B–Ce (3.13 Å), B–Ce (3.02 Å) and Ce–Ir (3.07 Å) don't count, since on relaxing one of the two atoms goes back to its own site. Further pairs were relaxed only with that potential, which puts B–Ir (2.17 Å) and B–Ce (3.45 Å) higher, though it can misrank them, but can't rule out Ce–Ir (3.32 Å).", "The remaining notes are on the crystal's structure and ground state.", "The magnetic order is undecided, since the lowest states are too close to rank with confidence."]}, "run_times": {"this_property": ["The learned potential PET-OMat, relaxations of a supercell with an antisite pair (60 atoms, 7 defect positions): 87 s on 16 vCPUs (AMD EPYC).", "r²SCAN relaxation in a fixed cell, 6 runs (60 atoms, 16 k-points, spin-polarised): from 3.3 min (5 steps) to 17 min (30 steps) on 16 vCPUs (AMD EPYC), summing to 44 min.", "r²SCAN single point, 8 runs (spin-polarised): from 22 s (10 atoms, 1,080 k-points) to 24 min (60 atoms, 180 k-points) on 16 vCPUs (AMD EPYC), summing to 39 min.", "r²SCAN single point (10 atoms, 96 k-points, spin-polarised): 49 s on 4 vCPUs (AMD EPYC).", "r²SCAN single point (60 atoms, 16 k-points, spin-polarised): 47 min on 32 vCPUs (Intel Xeon).", "r²SCAN relaxation in a fixed cell, with its SCF unconverged, 2 runs (60 atoms, 16 k-points, spin-polarised): 14 to 15 min each on 16 vCPUs (AMD EPYC).", "r²SCAN relaxation in a fixed cell, 2 runs (60 atoms, 16 k-points, spin-polarised): 84 min (5 steps) and 2.9 h (18 steps) on 32 vCPUs (AMD EPYC).", "r²SCAN single point, with its SCF unconverged (60 atoms, 16 k-points, spin-polarised): 12 min on 16 vCPUs (AMD EPYC).", "Together these used 195 vCPU-hours.", "Its runs, timed or not, include those on the perfect crystal."]}}